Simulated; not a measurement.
{"subject": "SnO₂ with Pb on 2.08% of the Sn sites (5.7×10²⁰ cm⁻³)", "series": ["Dopants on 2.08% of the Sn sites of SnO₂ (5.7×10²⁰ cm⁻³)", "Pb on Sn in SnO₂"], "host": {"name": "SnO₂", "space_group": "P4_2/mnm", "conventional_vectors_ang": {"a": [4.759, 0.0, 0.0], "b": [0.0, 4.759, 0.0], "c": [0.0, 0.0, 3.201]}, "about": "Its lattice was relaxed beforehand in our DFT code, with r²SCAN.", "conduction_edge_at": "Γ", "valence_edge_at": "Γ"}, "cell": {"about": "One neutral dopant in a periodic cell with the undoped lattice, so the dopants form an ordered array, all of them substitutional, with no pairs, clusters or compensating defects. It doesn't show whether so much can be dissolved, or how much of it would be active in a real sample. In particular, one neutral dopant can't form a negative DX centre by taking another's electron.", "formula": "Sn47O96Pb", "nearest_dopants_apart_ang": 13.5, "vectors_ang": [[-9.519, 9.519, 0.0], [-9.519, -9.519, 0.0], [9.519, 0.0, 9.603]]}, "structure": {"method": "r²SCAN in VASP 6.6.1 (our patched build), on a k-mesh of 3×3×3, through Γ, with our own optimiser. PBEsol first relaxed 6 starts with no symmetry in a cell of 72 atoms: the dopant on its site, with its neighbours moved out or in, with a bond broken in either of two ways, and shaken. r²SCAN then relaxed the lowest few there, each with the symmetry that it nearly had, and the best once more with no symmetry and a bond stretched. The lowest, and up to three others that might be lower at this concentration, were then relaxed in this cell. A form with less symmetry is taken only if it's lower by about 0.03 eV. In r²SCAN, a dopant whose valence differs from the replaced atom's began with a moment, and unless one is given lost it, or was lower without it. A hybrid's own relaxation, which wasn't run, might trap a carrier that this leaves free.", "site": "Sn site, beside 6 O", "point_group": "mmm", "keeps_the_site's_symmetry": true, "dopant's_move_ang": 0.0, "bonds_ang": ["O 2.123", "O 2.123", "O 2.149", "O 2.149", "O 2.149", "O 2.149"], "the_replaced_atom's_bonds_ang": ["O 2.058", "O 2.058", "O 2.067", "O 2.067", "O 2.067", "O 2.067"], "atoms_near_the_dopant_ang": ["Pb 0.000 0.000 0.000", "O 1.501 1.501 0.000", "O -1.501 -1.501 0.000", "O -0.947 0.947 -1.681", "O -0.947 0.947 1.681", "O 0.947 -0.947 -1.681", "O 0.947 -0.947 1.681", "Sn 0.000 0.000 3.234", "Sn 0.000 0.000 -3.234", "O -3.291 1.447 0.000", "O -1.447 3.291 0.000", "O 1.447 -3.291 0.000", "O 3.291 -1.447 0.000", "Sn -2.391 2.391 -1.608", "Sn -2.391 2.391 1.608", "Sn 2.391 -2.391 -1.608", "Sn 2.391 -2.391 1.608", "Sn 2.396 2.396 1.612", "Sn -2.396 -2.396 1.612", "Sn -2.396 -2.396 -1.612", "Sn 2.396 2.396 -1.612", "O 1.460 1.460 3.206", "O -1.460 -1.460 3.206", "O -1.460 -1.460 -3.206", "O 1.460 1.460 -3.206"]}, "lattice_strain": {"method": "r²SCAN in VASP 6.6.1 (our patched build): the doped cell's stress, less the undoped cell's and corrected for the plane waves' cutoff and the forces left on its atoms, over the host's stiffness. This is the strain that would free the cell, to first order, averaged over the dopant's orientations. It includes the free carriers' own effect. The bands below are at the undoped lattice, and the gap's further change is the undoped host's under this strain, in r²SCAN.", "known_error": "Against measured lattices, for 17 dopants in Si, Ge, diamond, GaAs, GaSb and two oxides, the median error in the strain over the dopants' density was 0.25 Å³, or 9%, with every sign right, which passed our check. In those oxides, Nb's in SrTiO₃ was 1% too large, and Sn's in In₂O₃ 37% too small. It has no layered host.", "mean_linear_strain_percent": 0.102, "by_axis_percent": {"across c": 0.091, "along c": 0.122}, "linear_strain_over_the_dopants'_density_ang3": 1.77, "gap's_further_change_eV": -0.036}, "bands": {"method": "Each method is a self-consistent run in VASP 6.6.1 (our patched build) on the structure above, with a Gaussian smearing of 0.08 eV and no spin–orbit coupling. Our own script unfolds its orbitals by projecting them on the host's Bloch states. A doped cell's band edge is where most of the weight of the host's edge state has gone, so the dopant's own states may lie in the gap beyond it. Where the dopant splits degenerate states, an edge or valley is the mean of those that fold onto one k-point of the cell. Changes are from the same cell with no dopant, and an edge's own shift is against the mean potential at the cores of the host's atoms beyond the dopant's neighbours. A share on an atom is that of the weight within all the atoms' spheres. Carriers count as free where over half of their orbital (or 35%, if that gives a whole number of them) lies on the host's few states nearest the edge, or nearly all on its nearest dozen, and the edge itself holds some. Two filled orbitals that share one such state evenly count as one. The plane waves reach 430 eV, with the PAW files O_GW, Pb_d_GW and Sn_d. The array folds host states near the conduction edge onto each other, and the dopant's self-consistent potential mixes them. The scattering potential is the root-mean-square matrix element between those that first become nearly level, about 1.07 eV from the edge and 0.57 Å⁻¹ apart, times the cell's volume. Where a second band is nearly level at the same wavevector, the mean includes the element with it too, which may be zero by symmetry. In the Born approximation the rate of scattering between them goes as its square. It isn't a mobility, and says nothing of scattering between other states. It's left out where the dopant mixes them strongly with further levels.", "known_error": "For 11 isovalent dopants in tetrahedral hosts and In₂O₃, HSE06's change of gap, with the lattice free, always had the measured sign, and a median error of 0.02 eV, or 18% (15 to 34% in the meta-GGAs). It missed our check on the differences between one host's dopants. In our tests on F in ZnO and Al in Si, a cutoff of 620 eV with finer grids moved the meta-GGAs' change of gap, Fermi level and mass by at most 1%. For Al in 54 atoms of Si, a finer k-mesh moved HSE06's by 3%, 1% and under 1%. The array's shape matters. For 147 dopants in two shapes of cell, scaled to one concentration, r²SCAN's change of gap differed by a median of 0.012 eV (28% of it), and for one in ten by over 0.04 eV, or more than its own size.", "r²SCAN, a meta-GGA": {"k_mesh": "3×3×3, through Γ", "spin": "It was run without spin.", "outcome": "It gives no free carriers.", "undoped_gap_eV": 1.787, "gap_change_eV": -0.061, "conduction_edge": {"shift_eV": -0.067, "weight_kept_percent": 98, "on_the_dopant_percent": 4.2}, "valence_edge": {"shift_eV": -0.006, "weight_kept_percent": 100, "on_the_dopant_percent": 0.0}, "gap_between_the_cell's_filled_and_empty_bands_at_the_k_points_run_eV": 1.726, "conduction_band_at_the_level_that_one_electron_for_each_dopant_would_reach": {"slope_over_the_undoped_band's": 0.96, "with_only_the_seven_nearest_put_down_to_the_array": 0.96, "with_the_array's_own_slowing": 0.91, "weight_kept_percent": 90, "on_the_dopant_percent": 8.0, "mostly_in_its_shell": "s", "on_the_replaced_atom_when_undoped_percent": 1.1}, "scattering_potential_for_electrons_eV_ang3": 170.0}, "TASK, a meta-GGA made for band gaps": {"k_mesh": "3×3×3, through Γ", "spin": "It was run without spin.", "outcome": "It gives no free carriers.", "undoped_gap_eV": 2.654, "gap_change_eV": -0.104, "conduction_edge": {"shift_eV": -0.11, "weight_kept_percent": 95, "on_the_dopant_percent": 7.1}, "valence_edge": {"shift_eV": -0.006, "weight_kept_percent": 100, "on_the_dopant_percent": 0.0}, "gap_between_the_cell's_filled_and_empty_bands_at_the_k_points_run_eV": 2.55, "conduction_band_at_the_level_that_one_electron_for_each_dopant_would_reach": {"slope_over_the_undoped_band's": 0.89, "with_only_the_seven_nearest_put_down_to_the_array": 0.88, "with_the_array's_own_slowing": 0.75, "weight_kept_percent": 73, "on_the_dopant_percent": 17.0, "mostly_in_its_shell": "s", "on_the_replaced_atom_when_undoped_percent": 1.2}}, "LAK, a meta-GGA made for gaps and bonding": {"k_mesh": "3×3×3, through Γ", "spin": "It was run without spin.", "outcome": "It gives no free carriers.", "undoped_gap_eV": 2.185, "gap_change_eV": -0.075, "conduction_edge": {"shift_eV": -0.082, "weight_kept_percent": 97, "on_the_dopant_percent": 5.0}, "valence_edge": {"shift_eV": -0.007, "weight_kept_percent": 100, "on_the_dopant_percent": 0.0}, "gap_between_the_cell's_filled_and_empty_bands_at_the_k_points_run_eV": 2.11, "conduction_band_at_the_level_that_one_electron_for_each_dopant_would_reach": {"slope_over_the_undoped_band's": 0.94, "with_only_the_seven_nearest_put_down_to_the_array": 0.94, "with_the_array's_own_slowing": 0.87, "weight_kept_percent": 85, "on_the_dopant_percent": 10.0, "mostly_in_its_shell": "s", "on_the_replaced_atom_when_undoped_percent": 1.2}, "scattering_potential_for_electrons_eV_ang3": 210.0}, "no_result": {"HSE06": "It wasn't run in this cell."}, "agreement": "The methods agree on the number of free carriers. At the undoped lattice the gap narrows in r²SCAN, TASK and LAK."}, "run_times": ["PBEsol relaxation of a doped cell in VASP, 6 runs (72 atoms): 250 to 655 s each on 8 vCPUs (AMD EPYC).", "r²SCAN relaxation of a doped cell in VASP, 3 runs (72 to 144 atoms): 863 to 7,703 s each on 32 vCPUs (AMD EPYC, Intel Xeon).", "r²SCAN bands of the doped cell in VASP (144 atoms): 2,006 s on 32 vCPUs (AMD EPYC).", "r²SCAN bands of the undoped cell in VASP (144 atoms): 1,412 s on 32 vCPUs (AMD EPYC).", "TASK bands of the doped cell in VASP (144 atoms): 3,840 s on 32 vCPUs (AMD EPYC).", "TASK bands of the undoped cell in VASP (144 atoms): 2,735 s on 32 vCPUs (Intel Xeon).", "LAK bands of the doped cell in VASP (144 atoms): 2,407 s on 32 vCPUs (AMD EPYC).", "LAK bands of the undoped cell in VASP (144 atoms): 1,776 s on 32 vCPUs (Intel Xeon).", "r²SCAN stress of the doped cell in VASP (144 atoms): 3,219 s on 32 vCPUs (AMD EPYC).", "r²SCAN stress of the undoped cell in VASP (144 atoms): 2,495 s on 32 vCPUs (Intel Xeon)."]}